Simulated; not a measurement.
{"formula": "BaGaNbO5", "space_group": "C2/c", "property": "band gap under pressure", "method": {"name": "r²SCAN, from cells of slightly less and more volume with the shape and atoms relaxed, at 0 K", "program": "dft", "known_error": "In our tests of r²SCAN on nine mostly stiff crystals without moments, the gap's dE/d ln V was on average 1.0 eV from the measured one and its dE/dP 7 meV per GPa, though a soft crystal's error per GPa can be many times that."}, "notes": ["The remaining notes are on the crystal's structure and ground state.", "In a wide-gap oxide of Ti, V, Nb, Ta, Mo or W, the gap in r²SCAN is typically 0 to 15% below the measured edge of absorption, by our tests."], "caution": "Some of these results are doubtful; see the notes after them.", "structure": {"cell": {"a": 7.077, "b": 9.462, "c": 7.559, "beta": 113.8}, "sites": [["Ba", "4e", 0, 0.3314, 0.25], ["Ga", "4e", 0, 0.6895, 0.25], ["Nb", "4a", 0, 0, 0], ["O", "4e", 0, 0.0541, 0.25], ["O", "8f", 0.089, 0.1971, 0.5991], ["O", "8f", 0.2073, 0.4323, 0.9064]], "relaxed_in": "r²SCAN", "starting_structure": "a calculated one from the Alexandria database"}, "values": {"gap_slope_with_pressure_meV_per_GPa": 21.1, "gap_slope_with_log_volume_eV": -2.42, "least_direct_gap_slope_with_log_volume_eV": -2.07, "hydrostatic_bulk_modulus_GPa": 115}, "ground_state": {"method": "r²SCAN", "program": "dft", "energy_above_hull_meV_per_atom": 33, "band_gap_eV": 3.42, "magnetic_order": "none"}, "notes_on_the_results": {"notes": ["With 2% less and more volume (steps of 0.02 in ln V), and the shape and atoms relaxed, the pressure changes by +2.34 and −2.24 GPa, which is a bulk modulus of 115 GPa. Each 1% of volume changes a by 0.62%, b by 0.25% and c by 0.38%, and the angles too.", "The r²SCAN gap changes by +45 meV when squeezed and by −51 meV when stretched, so dE/d ln V is −2.42 eV and dE/dP is 21.1 meV per GPa.", "The least direct gap changes by +40 meV when squeezed and by −43 meV when stretched, so its dE/d ln V is −2.07 eV and its dE/dP is 18.1 meV per GPa.", "In this method a strain lowers the structure's energy, so it is mechanically unstable, and these results are for it with its symmetry kept."]}, "run_times": {"this_property": ["r²SCAN relaxation in a fixed cell, 7 runs (16 atoms, 180 k-points): from 13 s (2 steps) to 29 s (5 steps) on 16 vCPUs (AMD EPYC), summing to 2.2 min.", "r²SCAN single point with band energies, 3 runs (16 atoms, 45 k-points, bands at 58 k-points): 7 to 9 s each on 16 vCPUs (AMD EPYC), summing to 24 s.", "Together these used 42 vCPU-minutes."]}}